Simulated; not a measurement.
{"fragment": "SiHI2", "formula": "SiHI2", "covered_by": "Cl*, 10 in the cell, or 8.5 a nm²", "face": "CoSi(100)", "about": "Part of a network of reactions for the thermal atomic layer deposition of CoSi on itself. The slab was cut from the crystal at rev-vdW-DF2's lattice (a = 4.419 Å), and is 7.5 Å thick, with its lowest 50% of atoms held and Co and Si outermost. In rev-vdW-DF2 it had the lowest surface energy, by only 1 to 3%, of 29 endings of 6 low-index faces that aren't polar, each in its smallest cell, at chemical potentials midway between those of the film's equilibria with its two neighbouring solids. In rev-vdW-DF2's tests of this slab with Cl, CO and an adatom, a finer k-mesh than the energies' moved an energy of adsorption by up to 0.008 eV (0.5%), a wider cell (where the site was the same) by 0.005 eV (0.3%), and more held layers by 0.01 eV (0.7%), where the percentages are of those energies' mean size. The clean slab has no moment in rev-vdW-DF2, but r²SCAN+rVV10 has a magnetic state that is 20 meV an atom lower, which isn't used.", "method": "Plane-wave PAW DFT in our DFT code. rev-vdW-DF2 made the structures and vibrations, from starts that learned potentials proposed, and r²SCAN+rVV10, optB88-vdW and RPBE are single points on those structures. optB88-vdW is close kin to rev-vdW-DF2, so their agreement shows little. RPBE has no dispersion, so it binds large fragments too weakly, to the slab and to each other. A star marks what is adsorbed. Energies are electronic, with no zero-point energy unless they say so. PET-MAD ran with D3 dispersion. The slab is Co48Si48, with its lowest 48 atoms held, in a cell of 1.17 nm² by 25 Å, with a dipole correction. Its k-mesh is 2×2 shifted for structures and 3×3 for energies, which are extrapolated from a Gaussian smearing of 0.2 eV. Each energy had a search for lower electronic states. rev-vdW-DF2's also tested for a magnet, and the other methods have spin only where it found one. In a bond or a structure the slab's atoms are marked (s) and the layer's (l), and z is from the slab's highest atom under the layer alone. Atoms count as bonded within 1.22 times the sum of their covalent radii plus 0.1 Å, and hollows of different stacking aren't told apart. Wavenumbers are with the slab held still, so by the reduced mass the stretch of a bond to one of its atoms is too low, by up to about half where that atom is much the lighter. The layer is held still too, so the stretch of a heavy atom's bond to one of its light atoms can be several times too low. The layer's copies are spectators, and whatever the equation names is added to them. Every structure has that same count, which stay whole on the slab but are arranged anew, and its energy is taken against the layer alone, as its own search arranged it, which needn't be the lowest way. What is added can squeeze the spectators into the rest of a small cell, which can cost more than on a wide face at this coverage. Only a metal atom that is added, bare or in a complex, may bond to spectators, and not if one of its ligands is their like. Any other bond to one counts as another species, and so as another step. Whether such a layer would form, or last at a process's temperature, isn't tested here.", "the_layer_alone_in_rev-vdW-DF2": {"copies_by_their_bonds": {"Cl to 1 Co and 1 Si": 8, "Cl to 1 Si": 2}, "it_rebuilds_the_face": "It moves atoms of the slab by up to about 1.1 Å."}, "known_errors": ["Against 9 binding energies of H, O and small molecules on Ru, Rh and Ir, derived from measurements, the mean absolute error was 0.33 eV (29% of the mean size) in rev-vdW-DF2, 0.49 (43%) in r²SCAN+rVV10, 0.33 (29%) in optB88-vdW and 0.29 (25%) in RPBE. In rev-vdW-DF2, all of them were too strong. RPBE's error is mostly that of NH₃ and two alkanes, which it binds too weakly or not at all. In rev-vdW-DF2, 7 differences between them of over 0.2 eV (0.61 on average) were 25% off, and 100% had the right sign. So rev-vdW-DF2 missed our pass mark (0.2 eV and 25%, with differences under 50% off and 85% right in sign). Trends between faces are barely tested. No measured case had a halogen, a precursor or a large ligand, or was on Mo or a compound.", "That check is of clean faces. Among spectators only two values were checked, water's binding among O on Ru and CO's barrier to burning among O on Rh (with 0.44 of a layer, against the measured 0.5), and the mean absolute error was 0.18 eV (20% of the mean size) in rev-vdW-DF2, 0.33 (37%) in r²SCAN+rVV10, 0.18 (21%) in optB88-vdW and 0.27 (30%) in RPBE. These are too few for a pass.", "A lower arrangement may exist. A fragment that is no step's reactant has seldom had such a start.", "Of 161 random states and tops on covered faces, a search twice as long from another seed found one lower by over 0.1 eV for 29 (18%), by 1.12 eV at most, and only a higher one for 25. It found one for 1 of the 2 that had none.", "In 14 random cases with no spin in the narrower cells, VASP's r²SCAN+rVV10 gave the saddles' heights over their two ends within 0.008 eV of this program's on average (1.0% of their mean size), and 0.04 eV at worst."], "search": "The learned potential PET-MAD relaxed 124 starts, and then 64 changes to the lowest. Some were set aside, as it bonded to a spectator (36 starts); a spectator rose out of contact with the slab (36 starts); one of the slab's atoms left its site (5 starts); it broke up (3 starts). Another learned potential relaxed the lowest again. DFT relaxed 5 of the proposed structures.", "reaction": "2 HI(g) + SiH4(g) → SiHI2* + 2.5 H2(g)", "its_energy_eV": {"covered": {"rev-vdW-DF2": -0.47, "r²SCAN+rVV10": -0.51, "optB88-vdW": -0.33, "RPBE": 1.43, "range": "1.94 eV, 283% of their mean size (0.18 eV without RPBE)", "signs": "differ, but only by RPBE's"}, "clean": {"rev-vdW-DF2": -3.84, "r²SCAN+rVV10": -4.13, "optB88-vdW": -3.66, "RPBE": -2.48}}, "rise_from_the_clean_face_eV": {"rev-vdW-DF2": 3.38, "r²SCAN+rVV10": 3.62, "optB88-vdW": 3.33, "RPBE": 3.91, "range": "0.58 eV, 16% of their mean size (0.29 eV without RPBE)", "signs": "agree"}, "in_rev-vdW-DF2": {"bonded": "Si to 1 Co", "bonded_on_the_clean_face": "I to 1 Co and 1 Si; Si to 2 Co and 3 Si; H to 1 Co; I to 1 Co", "bonds_to_the_slab_Å": {"Si2–Co(s)": [2.37]}, "own_bonds_Å": {"I1–Si2": 2.51, "Si2–H3": 1.47, "Si2–I4": 2.52}, "bader_charge_e": 0.19, "bader_charges_e": {"I1": -0.39, "Si2": 1.52, "H3": -0.6, "I4": -0.33}, "work_function_eV": {"the_layer_alone": 5.66, "with_it": 5.71}, "wavenumbers_cm-1": "28 43 52 69 72 104 245 305 312 615 699 2246", "to_the_nearest_spectators_Å": ["H3–Cl(l) 2.29", "Si2–Cl(l) 2.84", "I4–Cl(l) 3.19"], "structure_Å": "I1 0.00 0.00 3.16; Si2 1.91 -0.07 1.52; H3 2.29 1.36 1.46; I4 3.66 -0.79 3.17; Co(s) 1.52 -1.14 -0.55; Cl(l) 1.69 3.52 1.03; Cl(l) 1.52 -2.85 1.06; Cl(l) 4.66 -2.89 1.00"}, "notes_on_the_results": {"doubts": ["SiHI2*, with the layer, moves an atom of the slab by about 1.15 Å, so it doesn't simply lie on the face as that was cut."]}, "run_times": ["a search for a fragment's layers with the learned potential PET-MAD (114 atoms): 3,923 s on 16 vCPUs (AMD EPYC).", "anneals by molecular dynamics, and relaxations with a learned potential, and not DFT (106 atoms): 85 s on one shared H100.", "relaxations with a learned potential, and not DFT, 2 runs (106 to 110 atoms): 1 to 2 s each on one shared H100.", "rev-vdW-DF2 relaxation of a slab in our DFT code, 10 runs (106 to 110 atoms): 100 to 246 s each on 16 vCPUs (AMD EPYC, Intel Xeon).", "rev-vdW-DF2 single point on a slab in our DFT code, with a search for lower electronic states, 4 runs (106 to 110 atoms): 36 to 1,816 s each on 16 vCPUs (AMD EPYC, Intel Xeon).", "a search for a fragment's poses with the learned potential PET-MAD (100 atoms): 1,032 s on 16 vCPUs (AMD EPYC).", "a search for a fragment's poses among spectators with the learned potential PET-MAD (110 atoms): 991 s on 16 vCPUs (Intel Xeon).", "r²SCAN+rVV10 single point on a slab in our DFT code, with a search for lower electronic states, 2 runs (106 to 110 atoms): 188 to 240 s each on 16 vCPUs (AMD EPYC, Intel Xeon).", "optB88-vdW single point on a slab in our DFT code, with a search for lower electronic states, 2 runs (106 to 110 atoms): 56 to 81 s each on 16 vCPUs (AMD EPYC, Intel Xeon).", "RPBE single point on a slab in our DFT code, with a search for lower electronic states, 2 runs (106 to 110 atoms): 46 to 47 s each on 16 vCPUs (AMD EPYC).", "rev-vdW-DF2 force constants of an adsorbate by finite differences in our DFT code (110 atoms): 459 s on 16 vCPUs (Intel Xeon)."]}